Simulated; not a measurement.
{"material": "Ir₂P on 6H-SiC(000-1)", "family": "contacts to silicon carbide", "design": {"semiconductor": "6H-SiC", "face": "(000-1)", "contact": "Ir2P"}, "name": "Ir₂P on 6H-SiC(000-1)", "semiconductor": "6H-SiC", "semiconductor_face": "(000-1)", "contact": "Ir2P", "contact_structure": "relaxed from COD 1539075", "contact_space_group": "Fm-3m", "spin": "none, so any magnetic order is left out", "terminating_element": null, "segregated_element": null, "method": "Periodic cells of alternating semiconductor and contact, each with two interfaces and its own orientation of the contact, which takes the strain. The learned potential PET-MAD chose each cell's endings and arrangement. Our DFT code then relaxed all but the semiconductor's middle in r²SCAN (PAW, 480 eV). A barrier joins r²SCAN's Fermi level to the bulk's HSE06 band edges through the electrostatic potential in that middle, with spin–orbit coupling in the valence edge. It is the named face's, and the interface energy is the mean of that face's and the opposite one's. The interface energy is against the bulk semiconductor and the strained contact, whose strain energy is the learned potential's, at the chemical potentials given, which are in the middle of any range that is left free, and against the pure element for any added atoms. That with no reservoir has each cell at the potentials that favour it least, of those that the two crystals allow. A relaxation has settled once its forces are under 0.12 eV/Å and the next step promises under 0.03 eV, or once they are under 0.35 eV/Å and two steps have gained under 0.03 eV.", "check_against_measurements": {"summary": "This method failed its comparison with measurements on such contacts. Against 8 published barriers of cleanly laid or reacted contacts on bare 6H-SiC, it was 0.39 eV off (root mean square), and 0.18 eV too high on average. Seven more, on oxygen-covered 3C-SiC, were 0.71 eV too low. Over all 15, the difference between two contacts was 0.51 eV off, which is worse than the 0.41 eV of predicting none, and had the right sign in only 12 of 23 pairs that differ by 0.2 eV or more. Most compounds, and interface energies, are unchecked. The calculated gaps are 0.11 to 0.14 eV under the measured ones in Hara's thesis (Kyoto University). So these values are this method's, and aren't known to be a real contact's.", "properties": {}}, "notes": ["on this polar face the barrier is rough, as the potential's slope in the semiconductor's middle is followed in a straight line to the face", "every interface is clean and at 0 K; the search lets the outer 3 to 4 Å of each crystal mix, which for a reactive metal can take up most or all of the contact, as that may be only 11 Å thick", "the search is short and can miss the lowest arrangement, and the barriers have no image lowering or band bending", "the k-mesh is shifted to leave out the zone's centre, so states at a band's very edge aren't sampled; a negative barrier means that the Fermi level lies in the band, and its size is rough", "VASP supplied the band edges' small steps from the k-mesh to the true extrema, and the spin–orbit shift", "the search could add or remove outer atoms, so the element that meets the contact needn't be the one that usually ends this face"], "electron_barrier_eV": 0.93, "hole_barrier_eV": 1.98, "hse06_band_gap_eV": 2.91, "interface_energy_J_per_m2": 1.17, "interface_energy_with_no_reservoir_J_per_m2": 1.57, "values_are": "means over the cells", "cells_without_a_result": 0, "barrier_standard_error_eV": 0.21, "barrier_standard_error_is": "from these cells' scatter", "chemical_potentials_against_the_elements_eV": {"Si": -0.36, "C": -0.36, "Ir": -0.36, "P": -0.71}, "cells": [{"contact_face": "(111)", "contact_strains_percent": [3.8, 3.8], "area_angstrom2": 57.4, "formula": "C56Ir33P16Si63", "electron_barrier_eV": 1.33, "hole_barrier_eV": 1.58, "interface_energy_J_per_m2": 1.23, "rough_electron_barrier_at_the_opposite_face_eV": 1.07, "k_mesh": [4, 4, 1], "largest_force_eV_per_angstrom": 0.051, "relaxation_settled": true, "thickest_mixed_layer_angstrom": 0.0, "contact_atoms": 49, "contact_atoms_over_3.6_angstrom_from_the_semiconductors": 32, "structure_from_the_learned_potential": {"lattice_angstrom": [[6.153, 5.329, 0.0], [-7.692, 2.664, 0.0], [0.482, -1.259, 35.004]], "species": ["P", "P", "P", "P", "Ir", "Ir", "Ir", "Ir", "Ir", "Ir", "Ir", "Ir", "P", "P", "P", "P", "Si", "Si", "Si", "Si", "Si", "Si", "Si", "C", "C", "C", "C", "C", "C", "C", "Si", "Si", "Si", "Si", "Si", "Si", "Si", "C", "C", "C", "C", "C", "C", "C", "Si", "Si", "Si", "Si", "Si", "Si", "Si", "C", "C", "C", "C", "C", "C", "C", "Si", "Si", "Si", "Si", "Si", "Si", "Si", "C", "C", "C", "C", "C", "C", "C", "Si", "Si", "Si", "Si", "Si", "Si", "Si", "C", "C", "C", "C", "C", "C", "C", "Si", "Si", "Si", "Si", "Si", "Si", "Si", "C", "C", "C", "C", "C", "C", "C", "Si", "Si", "Si", "Si", "Si", "Si", "Si", "C", "C", "C", "C", "C", "C", "C", "Si", "Si", "Si", "Si", "Si", "Si", "Si", "C", "C", "C", "C", "C", "C", "C", "Si", "Si", "Si", "Si", "Si", "Si", "Si", "Ir", "Ir", "Ir", "Ir", "Ir", "Ir", "Ir", "Ir", "Ir", "P", "P", "P", "P", "Ir", "Ir", "Ir", "Ir", "Ir", "Ir", "Ir", "Ir", "P", "P", "P", "P", "Ir", "Ir", "Ir", "Ir", "Ir", "Ir", "Ir", "Ir"], "cartesian_positions_angstrom": [[-5.162, 2.999, -15.596], [-1.34, 1.686, -15.509], [1.79, 4.42, -15.493], [-2.049, 5.666, -15.45], [-1.361, 7.862, -14.813], [-4.322, 5.372, -14.803], [-0.57, 3.898, -14.773], [2.494, 6.562, -14.576], [-5.214, 3.167, -13.354], [1.612, 4.081, -12.95], [-0.264, 1.815, -12.778], [4.501, 4.462, -12.705], [-2.523, 1.281, -12.623], [-0.653, 4.105, -12.532], [-4.482, 5.177, -12.514], [-0.923, 7.56, -12.495], [1.555, 4.408, -10.513], [-0.029, 1.794, -10.427], [-3.054, 1.734, -10.422], [4.582, 4.443, -10.39], [-0.059, 7.138, -10.369], [-1.477, 4.446, -10.35], [-4.61, 4.476, -10.332], [1.513, 6.22, -9.873], [-3.052, 3.542, -9.852], [-6.157, 3.58, -9.766], [-1.556, 6.208, -9.748], [0.031, 3.553, -9.732], [-1.537, 0.885, -9.714], [3.063, 3.567, -9.706], [1.534, 6.213, -7.916], [-3.065, 3.549, -7.891], [-6.158, 3.563, -7.864], [0.014, 3.555, -7.857], [-1.539, 0.891, -7.852], [-1.542, 6.215, -7.855], [3.067, 3.56, -7.845], [-4.611, 2.662, -7.285], [0.006, 5.335, -7.256], [-3.08, 5.322, -7.253], [3.066, 5.339, -7.25], [-1.534, 2.672, -7.249], [-1.537, 7.992, -7.244], [1.539, 2.664, -7.227], [-4.611, 2.662, -5.364], [-3.077, 5.325, -5.349], [-1.538, 2.669, -5.349], [0.005, 5.333, -5.351], [0.002, -0.0, -5.346], [1.539, 2.663, -5.339], [3.072, 5.335, -5.351], [-6.149, 3.549, -4.723], [3.079, 3.555, -4.722], [-3.079, 3.55, -4.723], [-1.538, 6.215, -4.723], [-1.538, 0.89, -4.723], [0.0, 3.556, -4.72], [1.538, 6.221, -4.721], [-6.153, 3.553, -2.831], [3.077, 3.553, -2.831], [-3.077, 3.553, -2.831], [-1.538, 6.217, -2.831], [-1.538, 0.888, -2.831], [0.0, 3.553, -2.831], [1.538, 6.217, -2.831], [0.0, 1.776, -2.204], [1.538, 4.441, -2.204], [-4.615, 4.441, -2.204], [4.615, 4.441, -2.204], [-3.077, 1.776, -2.204], [-1.538, 4.441, -2.204], [0.0, 7.105, -2.204], [0.0, 1.776, -0.317], [1.538, 4.441, -0.317], [-4.615, 4.441, -0.317], [4.615, 4.441, -0.317], [-3.077, 1.776, -0.317], [-1.538, 4.441, -0.317], [0.0, 7.105, -0.317], [-4.615, 2.664, 0.307], [-3.077, 5.329, 0.307], [-1.538, 2.664, 0.307], [0.0, 5.329, 0.307], [0.0, 0.0, 0.307], [1.538, 2.664, 0.307], [3.077, 5.329, 0.307], [-4.615, 2.664, 2.2], [-3.077, 5.329, 2.2], [-1.538, 2.664, 2.2], [0.0, 5.329, 2.2], [0.0, 0.0, 2.2], [1.538, 2.664, 2.2], [3.077, 5.329, 2.2], [0.0, 1.776, 2.831], [1.538, 4.441, 2.831], [-4.615, 4.441, 2.831], [4.615, 4.441, 2.831], [-3.077, 1.776, 2.831], [-1.538, 4.441, 2.831], [0.0, 7.105, 2.831], [0.004, 1.764, 4.722], [1.542, 4.435, 4.711], [-4.629, 4.439, 4.717], [4.62, 4.44, 4.716], [-3.081, 1.775, 4.711], [-1.536, 4.438, 4.738], [0.002, 7.117, 4.716], [-6.156, 3.552, 5.394], [3.084, 3.546, 5.334], [-3.103, 3.549, 5.343], [-1.522, 6.234, 5.356], [-1.542, 0.889, 5.338], [0.018, 3.531, 5.35], [1.53, 6.217, 5.32], [1.508, 6.196, 7.196], [3.114, 3.546, 7.217], [-3.132, 3.553, 7.229], [-1.567, 0.905, 7.227], [0.037, 3.508, 7.242], [-1.494, 6.252, 7.253], [-6.157, 3.551, 7.327], [3.053, 5.326, 7.771], [-1.582, 2.69, 7.783], [-3.018, 5.353, 7.804], [0.016, 5.257, 7.837], [-4.665, 2.589, 7.946], [-0.056, 0.076, 7.947], [1.642, 2.658, 7.949], [2.688, 5.257, 9.578], [-1.772, 3.076, 9.584], [-2.515, 5.35, 9.618], [0.255, 4.905, 9.736], [-0.279, 0.394, 9.898], [-4.877, 2.238, 9.932], [2.032, 2.661, 9.934], [-0.757, 6.611, 10.958], [4.07, 4.125, 10.999], [-0.032, 2.579, 10.975], [-2.666, 1.532, 11.01], [-3.908, 4.05, 11.053], [2.215, 3.089, 12.642], [-4.728, 1.795, 12.658], [-1.579, 4.423, 12.657], [-0.754, 0.451, 12.679], [2.957, 5.312, 13.367], [-0.833, 6.626, 13.369], [-0.061, 2.705, 13.378], [-3.913, 3.978, 13.417], [-2.381, 2.194, 14.114], [-3.154, 6.212, 14.102], [0.715, 4.893, 14.134], [-6.218, 3.561, 14.173], [-0.084, 2.689, 15.696], [-3.889, 3.996, 15.711], [3.024, 5.313, 15.693], [-0.857, 6.637, 15.7], [-2.359, 2.215, 16.441], [-6.22, 3.559, 16.444], [0.687, 4.865, 16.435], [-3.148, 6.228, 16.427], [2.235, 3.096, 17.191], [-1.618, 4.43, 17.239], [-0.82, 0.473, 17.185], [-4.676, 1.759, 17.134], [-2.411, 2.179, 18.788], [-6.183, 3.528, 18.748], [0.735, 4.876, 18.753], [-3.167, 6.287, 18.726]]}, "structure_relaxed_in_r2scan": {"lattice_angstrom": [[6.153, 5.329, 0.0], [-7.692, 2.664, 0.0], [0.527, -1.343, 35.031]], "species": ["P", "P", "P", "P", "Ir", "Ir", "Ir", "Ir", "Ir", "Ir", "Ir", "Ir", "P", "P", "P", "P", "Si", "Si", "Si", "Si", "Si", "Si", "Si", "C", "C", "C", "C", "C", "C", "C", "Si", "Si", "Si", "Si", "Si", "Si", "Si", "C", "C", "C", "C", "C", "C", "C", "Si", "Si", "Si", "Si", "Si", "Si", "Si", "C", "C", "C", "C", "C", "C", "C", "Si", "Si", "Si", "Si", "Si", "Si", "Si", "C", "C", "C", "C", "C", "C", "C", "Si", "Si", "Si", "Si", "Si", "Si", "Si", "C", "C", "C", "C", "C", "C", "C", "Si", "Si", "Si", "Si", "Si", "Si", "Si", "C", "C", "C", "C", "C", "C", "C", "Si", "Si", "Si", "Si", "Si", "Si", "Si", "C", "C", "C", "C", "C", "C", "C", "Si", "Si", "Si", "Si", "Si", "Si", "Si", "C", "C", "C", "C", "C", "C", "C", "Si", "Si", "Si", "Si", "Si", "Si", "Si", "Ir", "Ir", "Ir", "Ir", "Ir", "Ir", "Ir", "Ir", "Ir", "P", "P", "P", "P", "Ir", "Ir", "Ir", "Ir", "Ir", "Ir", "Ir", "Ir", "P", "P", "P", "P", "Ir", "Ir", "Ir", "Ir", "Ir", "Ir", "Ir", "Ir"], "cartesian_positions_angstrom": [[-5.188, 3.096, -15.65], [-1.369, 1.754, -15.535], [1.785, 4.496, -15.506], [-2.052, 5.724, -15.468], [-1.421, 7.931, -14.832], [-4.314, 5.493, -14.82], [-0.572, 3.968, -14.788], [2.513, 6.638, -14.593], [-5.214, 3.204, -13.415], [1.629, 4.131, -12.938], [-0.352, 1.784, -12.775], [4.55, 4.462, -12.686], [-2.604, 1.216, -12.612], [-0.649, 4.074, -12.555], [-4.471, 5.179, -12.536], [-0.877, 7.581, -12.514], [1.547, 4.406, -10.504], [-0.046, 1.786, -10.421], [-3.067, 1.726, -10.402], [4.592, 4.432, -10.366], [-0.052, 7.138, -10.364], [-1.473, 4.442, -10.364], [-4.605, 4.484, -10.338], [1.51, 6.211, -9.851], [-3.05, 3.54, -9.851], [-6.155, 3.584, -9.774], [-1.545, 6.205, -9.739], [0.027, 3.545, -9.73], [-1.545, 0.877, -9.706], [3.063, 3.569, -9.699], [1.532, 6.21, -7.908], [-3.064, 3.546, -7.894], [-6.154, 3.565, -7.873], [0.013, 3.551, -7.86], [-1.54, 0.888, -7.849], [-1.538, 6.208, -7.854], [3.066, 3.559, -7.845], [-4.611, 2.661, -7.278], [0.006, 5.33, -7.246], [-3.079, 5.32, -7.249], [3.066, 5.337, -7.238], [-1.535, 2.67, -7.244], [-1.534, 7.991, -7.244], [1.538, 2.662, -7.224], [-4.612, 2.662, -5.363], [-3.076, 5.323, -5.352], [-1.538, 2.668, -5.35], [0.005, 5.329, -5.352], [0.003, -0.002, -5.349], [1.538, 2.662, -5.342], [3.071, 5.333, -5.348], [-6.15, 3.549, -4.721], [3.079, 3.553, -4.72], [-3.079, 3.55, -4.722], [-1.537, 6.215, -4.722], [-1.537, 0.889, -4.722], [0.001, 3.553, -4.717], [1.537, 6.22, -4.719], [-6.153, 3.553, -2.831], [3.077, 3.553, -2.831], [-3.077, 3.553, -2.831], [-1.538, 6.217, -2.831], [-1.538, 0.888, -2.831], [0.0, 3.553, -2.831], [1.538, 6.217, -2.831], [0.0, 1.776, -2.204], [1.538, 4.441, -2.204], [-4.615, 4.441, -2.204], [4.615, 4.441, -2.204], [-3.077, 1.776, -2.204], [-1.538, 4.441, -2.204], [0.0, 7.105, -2.204], [0.0, 1.776, -0.317], [1.538, 4.441, -0.317], [-4.615, 4.441, -0.317], [4.615, 4.441, -0.317], [-3.077, 1.776, -0.317], [-1.538, 4.441, -0.317], [0.0, 7.105, -0.317], [-4.615, 2.664, 0.307], [-3.077, 5.329, 0.307], [-1.538, 2.664, 0.307], [0.0, 5.329, 0.307], [0.0, 0.0, 0.307], [1.538, 2.664, 0.307], [3.077, 5.329, 0.307], [-4.615, 2.664, 2.2], [-3.077, 5.329, 2.2], [-1.538, 2.664, 2.2], [0.0, 5.329, 2.2], [0.0, 0.0, 2.2], [1.538, 2.664, 2.2], [3.077, 5.329, 2.2], [0.0, 1.776, 2.831], [1.538, 4.441, 2.831], [-4.615, 4.441, 2.831], [4.615, 4.441, 2.831], [-3.077, 1.776, 2.831], [-1.538, 4.441, 2.831], [0.0, 7.105, 2.831], [0.003, 1.767, 4.723], [1.545, 4.437, 4.712], [-4.629, 4.441, 4.72], [4.619, 4.445, 4.718], [-3.081, 1.775, 4.711], [-1.536, 4.442, 4.74], [0.002, 7.118, 4.718], [-6.158, 3.554, 5.394], [3.085, 3.549, 5.334], [-3.104, 3.55, 5.34], [-1.522, 6.238, 5.355], [-1.543, 0.892, 5.339], [0.019, 3.535, 5.343], [1.531, 6.219, 5.318], [1.512, 6.196, 7.19], [3.118, 3.552, 7.219], [-3.129, 3.553, 7.226], [-1.567, 0.908, 7.228], [0.036, 3.52, 7.23], [-1.503, 6.25, 7.251], [-6.161, 3.554, 7.333], [3.054, 5.33, 7.776], [-1.577, 2.695, 7.776], [-3.02, 5.35, 7.816], [0.02, 5.265, 7.832], [-4.668, 2.585, 7.949], [-0.065, 0.075, 7.954], [1.644, 2.668, 7.952], [2.703, 5.26, 9.584], [-1.736, 3.068, 9.577], [-2.511, 5.324, 9.629], [0.234, 4.913, 9.731], [-0.293, 0.378, 9.91], [-4.895, 2.263, 9.933], [2.027, 2.659, 9.937], [-0.742, 6.625, 10.967], [4.066, 4.088, 11.014], [-0.013, 2.557, 10.977], [-2.669, 1.559, 10.997], [-3.925, 4.048, 11.06], [2.196, 3.094, 12.651], [-4.726, 1.765, 12.648], [-1.578, 4.418, 12.645], [-0.764, 0.462, 12.654], [2.948, 5.311, 13.389], [-0.844, 6.628, 13.374], [-0.073, 2.689, 13.38], [-3.922, 3.97, 13.431], [-2.399, 2.194, 14.121], [-3.161, 6.194, 14.072], [0.714, 4.898, 14.141], [-6.218, 3.539, 14.171], [-0.073, 2.695, 15.681], [-3.885, 4.007, 15.721], [3.052, 5.286, 15.694], [-0.857, 6.63, 15.7], [-2.336, 2.221, 16.451], [-6.205, 3.559, 16.455], [0.699, 4.855, 16.445], [-3.129, 6.217, 16.416], [2.239, 3.089, 17.208], [-1.602, 4.423, 17.263], [-0.794, 0.493, 17.18], [-4.646, 1.744, 17.116], [-2.394, 2.167, 18.796], [-6.148, 3.509, 18.763], [0.759, 4.888, 18.76], [-3.15, 6.297, 18.703]]}}, {"contact_face": "(100)", "contact_strains_percent": [-0.2, -3.9], "area_angstrom2": 73.8, "formula": "C72Ir50P25Si81", "electron_barrier_eV": 0.61, "hole_barrier_eV": 2.3, "interface_energy_J_per_m2": 1.01, "rough_electron_barrier_at_the_opposite_face_eV": 1.12, "k_mesh": [6, 2, 1], "largest_force_eV_per_angstrom": 0.079, "relaxation_settled": true, "thickest_mixed_layer_angstrom": 0.0, "contact_atoms": 75, "contact_atoms_over_3.6_angstrom_from_the_semiconductors": 53, "structure_from_the_learned_potential": {"lattice_angstrom": [[4.615, 2.664, 0.0], [-9.23, 10.658, 0.0], [-1.259, 2.465, 36.463]], "species": ["P", "P", "P", "P", "P", "Ir", "Ir", "Ir", "Ir", "Ir", "Ir", "Ir", "Ir", "Ir", "Ir", "P", "P", "P", "P", "P", "Si", "Si", "Si", "Si", "Si", "Si", "Si", "Si", "Si", "C", "C", "C", "C", "C", "C", "C", "C", "C", "Si", "Si", "Si", "Si", "Si", "Si", "Si", "Si", "Si", "C", "C", "C", "C", "C", "C", "C", "C", "C", "Si", "Si", "Si", "Si", "Si", "Si", "Si", "Si", "Si", "C", "C", "C", "C", "C", "C", "C", "C", "C", "Si", "Si", "Si", "Si", "Si", "Si", "Si", "Si", "Si", "C", "C", "C", "C", "C", "C", "C", "C", "C", "Si", "Si", "Si", "Si", "Si", "Si", "Si", "Si", "Si", "C", "C", "C", "C", "C", "C", "C", "C", "C", "Si", "Si", "Si", "Si", "Si", "Si", "Si", "Si", "Si", "C", "C", "C", "C", "C", "C", "C", "C", "C", "Si", "Si", "Si", "Si", "Si", "Si", "Si", "Si", "Si", "C", "C", "C", "C", "C", "C", "C", "C", "C", "Si", "Si", "Si", "Si", "Si", "Si", "Si", "Si", "Si", "C", "C", "C", "C", "C", "C", "C", "C", "C", "Si", "Si", "Si", "Si", "Si", "Si", "Si", "Si", "Si", "Ir", "Ir", "Ir", "Ir", "Ir", "Ir", "Ir", "Ir", "Ir", "Ir", "P", "P", "P", "P", "P", "Ir", "Ir", "Ir", "Ir", "Ir", "Ir", "Ir", "Ir", "Ir", "Ir", "P", "P", "P", "P", "P", "Ir", "Ir", "Ir", "Ir", "Ir", "Ir", "Ir", "Ir", "Ir", "Ir", "P", "P", "P", "P", "P", "Ir", "Ir", "Ir", "Ir", "Ir", "Ir", "Ir", "Ir", "Ir", "Ir"], "cartesian_positions_angstrom": [[2.02, 1.52, -15.409], [-0.756, 6.329, -15.424], [-3.473, 11.156, -15.385], [-4.38, 7.406, -15.395], [-1.703, 2.578, -15.321], [-0.38, 8.218, -14.033], [-5.383, 11.547, -14.017], [2.416, 3.328, -13.964], [1.006, 5.756, -13.969], [-3.777, 9.205, -13.986], [-6.222, 8.111, -13.987], [-7.706, 10.153, -12.856], [-2.755, 6.901, -12.854], [-1.362, 4.434, -12.803], [0.086, 1.935, -12.802], [-1.927, 9.05, -12.554], [-5.431, 9.787, -12.55], [0.9, 4.075, -12.405], [3.872, 2.467, -12.394], [-3.624, 4.784, -12.399], [-7.708, 9.811, -10.523], [-3.05, 7.074, -10.523], [-1.478, 4.429, -10.461], [0.019, 1.838, -10.46], [-1.587, 9.711, -10.368], [-4.691, 9.757, -10.366], [0.076, 7.102, -10.34], [3.111, 1.847, -10.338], [1.528, 4.438, -10.268], [-1.501, 6.221, -9.804], [1.558, 0.922, -9.804], [-6.215, 8.845, -9.8], [-3.14, 8.85, -9.8], [-4.609, 11.547, -9.789], [-4.611, 6.224, -9.789], [-3.023, 3.552, -9.723], [3.1, 3.604, -9.722], [0.001, 3.556, -9.684], [-1.527, 6.219, -7.894], [1.544, 0.9, -7.894], [-6.18, 8.872, -7.886], [-3.099, 8.866, -7.886], [-4.61, 11.548, -7.882], [-4.612, 6.224, -7.882], [-3.057, 3.556, -7.839], [3.088, 3.57, -7.838], [-0.002, 3.553, -7.828], [-1.543, 7.996, -7.275], [-6.155, 10.655, -7.275], [-3.07, 5.342, -7.26], [-9.216, 10.66, -7.259], [-4.634, 7.993, -7.261], [-3.088, 10.644, -7.26], [0.005, 5.34, -7.238], [1.549, 2.666, -7.238], [-1.533, 2.669, -7.204], [-6.154, 10.657, -5.361], [-4.62, 7.994, -5.355], [-3.079, 10.654, -5.355], [-3.074, 5.336, -5.353], [-1.539, 7.994, -5.362], [-1.536, 2.666, -5.326], [0.001, 5.335, -5.344], [0.007, -0.001, -5.352], [1.544, 2.664, -5.344], [1.542, 0.886, -4.722], [-6.156, 8.881, -4.728], [-4.616, 11.543, -4.728], [-4.618, 6.218, -4.728], [-3.078, 8.879, -4.728], [1.537, 6.224, -4.716], [-1.538, 6.222, -4.722], [3.083, 3.549, -4.716], [0.005, 3.556, -4.714], [1.538, 0.888, -2.831], [-6.153, 8.882, -2.831], [-4.615, 11.546, -2.831], [-4.615, 6.217, -2.831], [-3.077, 8.882, -2.831], [1.538, 6.217, -2.831], [-1.538, 6.217, -2.831], [3.077, 3.553, -2.831], [0.0, 3.553, -2.831], [0.0, 1.776, -2.204], [-7.692, 9.77, -2.204], [-6.153, 12.434, -2.204], [-1.538, 9.77, -2.204], [-4.615, 9.77, -2.204], [0.0, 7.105, -2.204], [-3.077, 7.105, -2.204], [1.538, 4.441, -2.204], [-1.538, 4.441, -2.204], [0.0, 1.776, -0.317], [-7.692, 9.77, -0.317], [-6.153, 12.434, -0.317], [-1.538, 9.77, -0.317], [-4.615, 9.77, -0.317], [0.0, 7.105, -0.317], [-3.077, 7.105, -0.317], [1.538, 4.441, -0.317], [-1.538, 4.441, -0.317], [-6.153, 10.658, 0.307], [-4.615, 7.993, 0.307], [-3.077, 10.658, 0.307], [-3.077, 5.329, 0.307], [-1.538, 7.993, 0.307], [-1.538, 2.664, 0.307], [0.0, 5.329, 0.307], [0.0, 0.0, 0.307], [1.538, 2.664, 0.307], [-6.153, 10.658, 2.2], [-4.615, 7.993, 2.2], [-3.077, 10.658, 2.2], [-3.077, 5.329, 2.2], [-1.538, 7.993, 2.2], [-1.538, 2.664, 2.2], [0.0, 5.329, 2.2], [0.0, 0.0, 2.2], [1.538, 2.664, 2.2], [0.0, 1.776, 2.831], [-7.692, 9.77, 2.831], [-6.153, 12.434, 2.831], [-1.538, 9.77, 2.831], [-4.615, 9.77, 2.831], [0.0, 7.105, 2.831], [-3.077, 7.105, 2.831], [1.538, 4.441, 2.831], [-1.538, 4.441, 2.831], [0.014, 1.763, 4.703], [-7.69, 9.757, 4.717], [-6.162, 12.432, 4.714], [-1.534, 9.757, 4.713], [-4.622, 9.776, 4.712], [-0.005, 7.096, 4.715], [-3.086, 7.11, 4.717], [1.546, 4.444, 4.702], [-1.542, 4.457, 4.704], [1.548, 0.858, 5.375], [-6.143, 8.861, 5.351], [-4.629, 11.557, 5.358], [-4.611, 6.196, 5.36], [-3.087, 8.896, 5.352], [1.551, 6.222, 5.339], [-1.559, 6.237, 5.376], [3.089, 3.559, 5.338], [-0.006, 3.547, 5.297], [-0.007, 3.548, 7.148], [-3.057, 3.56, 7.21], [3.094, 3.562, 7.208], [-3.098, 8.92, 7.227], [-6.127, 8.837, 7.227], [-4.644, 11.575, 7.237], [-4.6, 6.173, 7.241], [-1.569, 6.26, 7.28], [-7.667, 11.492, 7.278], [-0.014, 5.359, 7.725], [1.558, 2.632, 7.723], [-3.11, 10.731, 7.86], [-4.563, 7.923, 7.861], [-1.578, 8.081, 7.919], [-6.094, 10.573, 7.915], [-1.531, 2.666, 7.905], [-0.019, 0.031, 7.94], [-3.056, 5.293, 7.946], [1.356, 3.028, 9.484], [0.225, 4.989, 9.489], [-3.299, 11.096, 9.694], [-4.336, 7.577, 9.698], [-1.801, 8.512, 9.778], [-5.834, 10.158, 9.772], [-1.523, 2.671, 9.819], [-0.108, 0.196, 9.858], [-2.957, 5.134, 9.868], [-6.133, 7.995, 11.107], [-3.831, 9.338, 11.12], [0.333, 2.091, 11.29], [-1.098, 4.569, 11.299], [-2.464, 6.946, 11.305], [-7.527, 10.374, 11.289], [2.667, 3.44, 11.302], [1.237, 5.915, 11.312], [-5.201, 11.722, 11.305], [-4.751, 5.619, 11.321], [2.178, 1.584, 12.767], [-0.617, 6.421, 12.784], [-3.38, 11.216, 12.795], [-4.274, 7.446, 12.808], [-1.524, 2.674, 12.819], [-6.136, 8.001, 14.079], [-3.826, 9.332, 14.089], [-1.065, 4.54, 14.153], [0.328, 2.137, 14.136], [2.628, 3.464, 14.13], [1.237, 5.87, 14.144], [-2.444, 6.929, 14.169], [-7.522, 10.402, 14.138], [-5.218, 11.731, 14.142], [-4.754, 5.597, 14.158], [-5.673, 9.862, 15.513], [-1.983, 8.807, 15.531], [0.785, 4.007, 15.543], [-0.144, 0.282, 15.538], [-2.916, 5.056, 15.568], [-3.827, 9.331, 16.9], [-4.766, 5.595, 16.934], [2.632, 3.476, 16.911], [-7.519, 10.403, 16.906], [-1.07, 4.531, 16.955], [-2.453, 6.93, 16.954], [1.234, 5.862, 16.936], [-5.211, 11.73, 16.909], [-6.133, 8.003, 16.882], [0.322, 2.144, 16.931], [-3.364, 11.201, 18.29], [-4.286, 7.464, 18.321], [-1.526, 2.68, 18.337], [2.172, 1.613, 18.306], [-0.637, 6.383, 18.359], [-6.142, 7.997, 19.656], [-2.478, 6.907, 19.798], [0.318, 2.133, 19.748], [-5.184, 11.756, 19.679], [1.217, 5.859, 19.707], [-4.777, 5.587, 19.701], [-1.101, 4.522, 19.803], [-7.485, 10.41, 19.677], [-3.837, 9.33, 19.723], [2.624, 3.472, 19.678]]}, "structure_relaxed_in_r2scan": {"lattice_angstrom": [[4.615, 2.664, 0.0], [-9.23, 10.658, 0.0], [-1.258, 2.463, 36.56]], "species": ["P", "P", "P", "P", "P", "Ir", "Ir", "Ir", "Ir", "Ir", "Ir", "Ir", "Ir", "Ir", "Ir", "P", "P", "P", "P", "P", "Si", "Si", "Si", "Si", "Si", "Si", "Si", "Si", "Si", "C", "C", "C", "C", "C", "C", "C", "C", "C", "Si", "Si", "Si", "Si", "Si", "Si", "Si", "Si", "Si", "C", "C", "C", "C", "C", "C", "C", "C", "C", "Si", "Si", "Si", "Si", "Si", "Si", "Si", "Si", "Si", "C", "C", "C", "C", "C", "C", "C", "C", "C", "Si", "Si", "Si", "Si", "Si", "Si", "Si", "Si", "Si", "C", "C", "C", "C", "C", "C", "C", "C", "C", "Si", "Si", "Si", "Si", "Si", "Si", "Si", "Si", "Si", "C", "C", "C", "C", "C", "C", "C", "C", "C", "Si", "Si", "Si", "Si", "Si", "Si", "Si", "Si", "Si", "C", "C", "C", "C", "C", "C", "C", "C", "C", "Si", "Si", "Si", "Si", "Si", "Si", "Si", "Si", "Si", "C", "C", "C", "C", "C", "C", "C", "C", "C", "Si", "Si", "Si", "Si", "Si", "Si", "Si", "Si", "Si", "C", "C", "C", "C", "C", "C", "C", "C", "C", "Si", "Si", "Si", "Si", "Si", "Si", "Si", "Si", "Si", "Ir", "Ir", "Ir", "Ir", "Ir", "Ir", "Ir", "Ir", "Ir", "Ir", "P", "P", "P", "P", "P", "Ir", "Ir", "Ir", "Ir", "Ir", "Ir", "Ir", "Ir", "Ir", "Ir", "P", "P", "P", "P", "P", "Ir", "Ir", "Ir", "Ir", "Ir", "Ir", "Ir", "Ir", "Ir", "Ir", "P", "P", "P", "P", "P", "Ir", "Ir", "Ir", "Ir", "Ir", "Ir", "Ir", "Ir", "Ir", "Ir"], "cartesian_positions_angstrom": [[2.03, 1.521, -15.446], [-0.743, 6.326, -15.457], [-3.489, 11.152, -15.42], [-4.397, 7.385, -15.43], [-1.706, 2.569, -15.348], [-0.411, 8.215, -14.074], [-5.393, 11.521, -14.065], [2.398, 3.318, -13.999], [0.996, 5.75, -14.002], [-3.777, 9.182, -14.015], [-6.238, 8.114, -14.019], [-7.712, 10.13, -12.831], [-2.775, 6.904, -12.825], [-1.381, 4.426, -12.761], [0.068, 1.925, -12.764], [-1.928, 9.055, -12.566], [-5.429, 9.78, -12.568], [0.883, 4.07, -12.434], [3.855, 2.449, -12.439], [-3.649, 4.776, -12.438], [-7.702, 9.81, -10.505], [-3.048, 7.075, -10.501], [-1.482, 4.428, -10.434], [0.016, 1.834, -10.435], [-1.579, 9.71, -10.367], [-4.686, 9.765, -10.369], [0.068, 7.101, -10.344], [3.106, 1.84, -10.347], [1.523, 4.434, -10.284], [-1.504, 6.217, -9.783], [1.555, 0.918, -9.786], [-6.206, 8.848, -9.795], [-3.133, 8.853, -9.794], [-4.607, 11.552, -9.784], [-4.607, 6.222, -9.781], [-3.03, 3.549, -9.722], [3.096, 3.597, -9.724], [0.003, 3.556, -9.669], [-1.522, 6.219, -7.885], [1.548, 0.902, -7.887], [-6.177, 8.869, -7.888], [-3.1, 8.868, -7.887], [-4.609, 11.547, -7.885], [-4.612, 6.222, -7.884], [-3.056, 3.552, -7.843], [3.085, 3.572, -7.844], [0.001, 3.554, -7.823], [-1.543, 7.998, -7.264], [-6.152, 10.652, -7.266], [-3.07, 5.339, -7.252], [-9.219, 10.659, -7.254], [-4.632, 7.992, -7.252], [-3.087, 10.645, -7.252], [0.008, 5.34, -7.224], [1.551, 2.667, -7.226], [-1.531, 2.669, -7.198], [-6.153, 10.656, -5.362], [-4.621, 7.993, -5.356], [-3.08, 10.654, -5.356], [-3.074, 5.334, -5.353], [-1.541, 7.996, -5.361], [-1.535, 2.666, -5.327], [0.002, 5.335, -5.341], [0.006, 0.0, -5.354], [1.545, 2.664, -5.342], [1.542, 0.886, -4.718], [-6.157, 8.881, -4.722], [-4.616, 11.544, -4.723], [-4.618, 6.218, -4.723], [-3.08, 8.88, -4.722], [1.54, 6.223, -4.71], [-1.539, 6.222, -4.717], [3.083, 3.551, -4.71], [0.006, 3.556, -4.708], [1.538, 0.888, -2.831], [-6.153, 8.882, -2.831], [-4.615, 11.546, -2.831], [-4.615, 6.217, -2.831], [-3.077, 8.882, -2.831], [1.538, 6.217, -2.831], [-1.538, 6.217, -2.831], [3.077, 3.553, -2.831], [0.0, 3.553, -2.831], [0.0, 1.776, -2.204], [-7.692, 9.77, -2.204], [-6.153, 12.434, -2.204], [-1.538, 9.77, -2.204], [-4.615, 9.77, -2.204], [0.0, 7.105, -2.204], [-3.077, 7.105, -2.204], [1.538, 4.441, -2.204], [-1.538, 4.441, -2.204], [0.0, 1.776, -0.317], [-7.692, 9.77, -0.317], [-6.153, 12.434, -0.317], [-1.538, 9.77, -0.317], [-4.615, 9.77, -0.317], [0.0, 7.105, -0.317], [-3.077, 7.105, -0.317], [1.538, 4.441, -0.317], [-1.538, 4.441, -0.317], [-6.153, 10.658, 0.307], [-4.615, 7.993, 0.307], [-3.077, 10.658, 0.307], [-3.077, 5.329, 0.307], [-1.538, 7.993, 0.307], [-1.538, 2.664, 0.307], [0.0, 5.329, 0.307], [0.0, 0.0, 0.307], [1.538, 2.664, 0.307], [-6.153, 10.658, 2.2], [-4.615, 7.993, 2.2], [-3.077, 10.658, 2.2], [-3.077, 5.329, 2.2], [-1.538, 7.993, 2.2], [-1.538, 2.664, 2.2], [0.0, 5.329, 2.2], [0.0, 0.0, 2.2], [1.538, 2.664, 2.2], [0.0, 1.776, 2.831], [-7.692, 9.77, 2.831], [-6.153, 12.434, 2.831], [-1.538, 9.77, 2.831], [-4.615, 9.77, 2.831], [0.0, 7.105, 2.831], [-3.077, 7.105, 2.831], [1.538, 4.441, 2.831], [-1.538, 4.441, 2.831], [0.013, 1.766, 4.71], [-7.689, 9.76, 4.719], [-6.16, 12.435, 4.718], [-1.532, 9.761, 4.716], [-4.62, 9.779, 4.716], [-0.003, 7.099, 4.718], [-3.083, 7.113, 4.719], [1.546, 4.446, 4.71], [-1.54, 4.457, 4.71], [1.55, 0.858, 5.368], [-6.14, 8.864, 5.347], [-4.63, 11.56, 5.351], [-4.609, 6.198, 5.351], [-3.084, 8.901, 5.346], [1.552, 6.224, 5.336], [-1.559, 6.242, 5.369], [3.09, 3.561, 5.337], [-0.005, 3.549, 5.303], [0.006, 3.557, 7.163], [-3.055, 3.568, 7.215], [3.101, 3.565, 7.215], [-3.093, 8.925, 7.226], [-6.123, 8.843, 7.228], [-4.641, 11.581, 7.236], [-4.596, 6.177, 7.237], [-1.57, 6.27, 7.28], [-7.662, 11.492, 7.279], [-0.013, 5.376, 7.718], [1.572, 2.629, 7.717], [-3.108, 10.738, 7.84], [-4.557, 7.926, 7.842], [-1.575, 8.092, 7.913], [-6.087, 10.575, 7.914], [-1.527, 2.672, 7.888], [-0.016, 0.033, 7.941], [-3.056, 5.298, 7.942], [1.327, 3.014, 9.479], [0.201, 4.972, 9.48], [-3.293, 11.093, 9.68], [-4.334, 7.591, 9.683], [-1.786, 8.503, 9.781], [-5.835, 10.18, 9.781], [-1.519, 2.682, 9.805], [-0.103, 0.176, 9.872], [-2.979, 5.154, 9.874], [-6.125, 8.001, 11.064], [-3.828, 9.348, 11.086], [0.319, 2.084, 11.294], [-1.109, 4.565, 11.295], [-2.484, 6.958, 11.308], [-7.523, 10.355, 11.307], [2.656, 3.447, 11.267], [1.235, 5.909, 11.276], [-5.198, 11.714, 11.34], [-4.762, 5.633, 11.344], [2.176, 1.598, 12.781], [-0.611, 6.421, 12.79], [-3.388, 11.222, 12.817], [-4.272, 7.44, 12.827], [-1.53, 2.677, 12.804], [-6.139, 8.007, 14.085], [-3.827, 9.332, 14.096], [-1.072, 4.543, 14.153], [0.318, 2.141, 14.144], [2.626, 3.471, 14.133], [1.236, 5.869, 14.143], [-2.442, 6.934, 14.177], [-7.524, 10.409, 14.163], [-5.216, 11.731, 14.18], [-4.756, 5.604, 14.186], [-5.678, 9.861, 15.556], [-1.981, 8.802, 15.568], [0.784, 4.01, 15.572], [-0.148, 0.281, 15.572], [-2.919, 5.055, 15.593], [-3.824, 9.332, 16.932], [-4.76, 5.595, 16.987], [2.634, 3.484, 16.938], [-7.536, 10.389, 16.952], [-1.067, 4.535, 16.972], [-2.449, 6.927, 16.989], [1.239, 5.865, 16.98], [-5.23, 11.725, 16.97], [-6.126, 8.0, 16.922], [0.326, 2.147, 16.967], [-3.372, 11.181, 18.347], [-4.271, 7.464, 18.372], [-1.512, 2.69, 18.38], [2.159, 1.609, 18.359], [-0.635, 6.375, 18.405], [-6.139, 7.982, 19.703], [-2.476, 6.899, 19.871], [0.32, 2.126, 19.832], [-5.191, 11.75, 19.751], [1.221, 5.854, 19.768], [-4.773, 5.577, 19.765], [-1.097, 4.52, 19.872], [-7.489, 10.4, 19.738], [-3.838, 9.325, 19.814], [2.62, 3.473, 19.715]]}}, {"contact_face": "(110)", "contact_strains_percent": [4.6, -3.9], "area_angstrom2": 65.6, "formula": "C64Ir44P21Si72", "electron_barrier_eV": 0.85, "hole_barrier_eV": 2.06, "interface_energy_J_per_m2": 1.28, "rough_electron_barrier_at_the_opposite_face_eV": 1.54, "k_mesh": [6, 2, 1], "largest_force_eV_per_angstrom": 0.117, "relaxation_settled": true, "thickest_mixed_layer_angstrom": 0.0, "contact_atoms": 65, "contact_atoms_over_3.6_angstrom_from_the_semiconductors": 45, "structure_from_the_learned_potential": {"lattice_angstrom": [[4.615, 2.664, 0.0], [-6.153, 10.658, 0.0], [-0.381, 3.798, 36.27]], "species": ["Ir", "Ir", "Ir", "Ir", "Ir", "P", "P", "P", "Ir", "P", "P", "P", "Ir", "Ir", "Ir", "Ir", "Ir", "Ir", "Ir", "Si", "Si", "Si", "Si", "Si", "Si", "Si", "Si", "C", "C", "C", "C", "C", "C", "C", "C", "Si", "Si", "Si", "Si", "Si", "Si", "Si", "Si", "C", "C", "C", "C", "C", "C", "C", "C", "Si", "Si", "Si", "Si", "Si", "Si", "Si", "Si", "C", "C", "C", "C", "C", "C", "C", "C", "Si", "Si", "Si", "Si", "Si", "Si", "Si", "Si", "C", "C", "C", "C", "C", "C", "C", "C", "Si", "Si", "Si", "Si", "Si", "Si", "Si", "Si", "C", "C", "C", "C", "C", "C", "C", "C", "Si", "Si", "Si", "Si", "Si", "Si", "Si", "Si", "C", "C", "C", "C", "C", "C", "C", "C", "Si", "Si", "Si", "Si", "Si", "Si", "Si", "Si", "C", "C", "C", "C", "C", "C", "C", "C", "Si", "Si", "Si", "Si", "Si", "Si", "Si", "Si", "C", "C", "C", "C", "C", "C", "C", "C", "Si", "Si", "Si", "Si", "Si", "Si", "Si", "Si", "Ir", "Ir", "Ir", "Ir", "Ir", "Ir", "Ir", "P", "P", "P", "Ir", "P", "Ir", "P", "P", "Ir", "Ir", "Ir", "Ir", "P", "P", "P", "Ir", "Ir", "Ir", "Ir", "Ir", "Ir", "P", "P", "P", "Ir", "Ir", "Ir", "Ir", "Ir", "Ir", "P", "P", "P", "Ir", "Ir", "Ir", "Ir", "Ir", "Ir"], "cartesian_positions_angstrom": [[-3.971, 8.358, -14.918], [2.421, 2.656, -14.908], [0.428, 6.095, -14.889], [-1.874, 4.827, -14.783], [0.167, 1.301, -14.801], [-1.753, 7.231, -14.787], [-3.844, 10.865, -14.802], [0.26, 3.706, -14.808], [-1.719, 9.691, -14.758], [1.646, 6.663, -12.983], [3.537, 3.423, -12.989], [-0.487, 10.389, -12.932], [-3.046, 6.688, -12.836], [-4.967, 10.021, -12.844], [1.443, 4.374, -12.831], [-0.419, 7.602, -12.759], [-2.868, 11.831, -12.765], [-0.844, 3.07, -12.545], [-2.401, 9.277, -12.18], [-4.674, 9.834, -10.472], [-3.054, 7.023, -10.467], [-0.039, 7.121, -10.439], [-3.084, 12.394, -10.442], [1.496, 4.415, -10.429], [-1.488, 4.328, -10.42], [-0.072, 1.877, -10.42], [-1.48, 9.804, -10.198], [-3.112, 8.863, -9.842], [-1.527, 6.154, -9.804], [1.489, 0.932, -9.805], [1.516, 6.215, -9.801], [3.064, 3.536, -9.8], [0.03, 8.876, -9.699], [-1.528, 11.577, -9.703], [0.017, 3.564, -9.642], [1.534, 6.216, -7.896], [1.522, 0.906, -7.898], [-1.533, 6.196, -7.896], [3.073, 3.552, -7.896], [-3.084, 8.879, -7.903], [-1.536, 11.568, -7.842], [0.019, 8.875, -7.839], [0.006, 3.558, -7.809], [-1.547, 7.986, -7.275], [-3.088, 10.657, -7.275], [3.066, 5.324, -7.245], [-4.61, 7.998, -7.245], [-3.064, 5.32, -7.241], [-0.002, 0.017, -7.242], [1.551, 2.662, -7.231], [0.003, 5.343, -7.231], [-4.61, 7.996, -5.35], [-3.08, 10.657, -5.364], [-3.07, 5.325, -5.351], [-1.542, 7.992, -5.364], [-1.544, 2.662, -5.352], [0.001, 5.337, -5.346], [-0.0, 0.008, -5.351], [1.546, 2.662, -5.346], [-1.54, 11.547, -4.726], [1.541, 0.885, -4.717], [-0.001, 8.88, -4.726], [-3.074, 8.884, -4.722], [1.539, 6.218, -4.712], [-1.54, 6.221, -4.717], [3.078, 3.554, -4.712], [-0.0, 3.552, -4.721], [-1.538, 11.546, -2.831], [1.538, 0.888, -2.831], [0.0, 8.882, -2.831], [-3.077, 8.882, -2.831], [1.538, 6.217, -2.831], [-1.538, 6.217, -2.831], [3.077, 3.553, -2.831], [0.0, 3.553, -2.831], [-3.077, 12.434, -2.204], [0.0, 1.776, -2.204], [-1.538, 9.77, -2.204], [-4.615, 9.77, -2.204], [0.0, 7.105, -2.204], [-3.077, 7.105, -2.204], [1.538, 4.441, -2.204], [-1.538, 4.441, -2.204], [-3.077, 12.434, -0.317], [0.0, 1.776, -0.317], [-1.538, 9.77, -0.317], [-4.615, 9.77, -0.317], [0.0, 7.105, -0.317], [-3.077, 7.105, -0.317], [1.538, 4.441, -0.317], [-1.538, 4.441, -0.317], [-4.615, 7.993, 0.307], [-3.077, 10.658, 0.307], [-3.077, 5.329, 0.307], [-1.538, 7.993, 0.307], [-1.538, 2.664, 0.307], [0.0, 5.329, 0.307], [0.0, 0.0, 0.307], [1.538, 2.664, 0.307], [-4.615, 7.993, 2.2], [-3.077, 10.658, 2.2], [-3.077, 5.329, 2.2], [-1.538, 7.993, 2.2], [-1.538, 2.664, 2.2], [0.0, 5.329, 2.2], [0.0, 0.0, 2.2], [1.538, 2.664, 2.2], [-3.077, 12.434, 2.831], [0.0, 1.776, 2.831], [-1.538, 9.77, 2.831], [-4.615, 9.77, 2.831], [0.0, 7.105, 2.831], [-3.077, 7.105, 2.831], [1.538, 4.441, 2.831], [-1.538, 4.441, 2.831], [-3.068, 12.427, 4.712], [0.001, 1.786, 4.714], [-1.542, 9.76, 4.722], [-4.619, 9.77, 4.701], [0.001, 7.101, 4.719], [-3.083, 7.101, 4.711], [1.542, 4.44, 4.715], [-1.538, 4.442, 4.714], [-1.522, 11.539, 5.354], [1.536, 0.89, 5.33], [0.003, 8.875, 5.366], [-3.102, 8.874, 5.338], [1.544, 6.212, 5.359], [-1.542, 6.214, 5.342], [3.083, 3.546, 5.342], [0.001, 3.571, 5.363], [1.539, 0.892, 7.2], [3.09, 3.532, 7.215], [-1.546, 6.231, 7.218], [-3.124, 8.875, 7.217], [1.558, 6.202, 7.245], [-1.508, 11.528, 7.243], [0.0, 3.587, 7.254], [-0.007, 8.864, 7.258], [-3.07, 10.681, 7.781], [-1.588, 7.993, 7.794], [-1.512, 2.637, 7.852], [1.536, 2.665, 7.836], [-3.051, 5.307, 7.872], [-6.137, 10.64, 7.858], [-0.009, 5.4, 7.908], [-0.011, 10.605, 7.988], [-1.876, 8.354, 9.589], [-2.754, 10.493, 9.603], [1.277, 2.47, 9.674], [-1.234, 2.414, 9.694], [-2.962, 5.21, 9.74], [0.032, 0.215, 9.731], [-0.026, 5.75, 9.801], [-0.195, 10.255, 9.988], [-0.221, 7.933, 11.068], [1.872, 5.936, 11.151], [-4.216, 11.178, 11.208], [-0.018, 3.884, 11.22], [-1.492, 11.802, 11.272], [2.755, 3.277, 11.244], [-2.825, 7.072, 11.279], [-3.866, 9.007, 12.046], [0.154, 1.714, 12.207], [-1.83, 5.126, 12.229], [-0.096, 10.039, 13.516], [-0.15, 7.537, 13.691], [-2.343, 8.609, 13.705], [1.959, 3.99, 13.831], [-2.205, 11.068, 13.761], [-0.182, 5.035, 13.772], [1.822, 1.556, 13.792], [4.086, 2.861, 13.763], [2.004, 6.437, 13.91], [-1.331, 4.427, 15.703], [-3.47, 7.952, 15.619], [0.686, 0.828, 15.69], [-3.314, 10.367, 15.691], [0.806, 3.274, 15.738], [-1.266, 6.827, 15.641], [3.148, 4.615, 15.727], [0.994, 8.277, 15.637], [-0.998, 11.726, 15.636], [-0.116, 7.548, 17.563], [-2.145, 11.047, 17.614], [1.963, 3.958, 17.627], [4.13, 2.807, 17.604], [2.08, 6.417, 17.572], [-0.012, 9.992, 17.59], [-0.206, 5.108, 17.617], [-2.272, 8.601, 17.577], [1.841, 1.492, 17.629], [-3.421, 7.949, 19.505], [0.651, 0.829, 19.51], [-1.39, 4.439, 19.495], [0.782, 3.316, 19.527], [-1.271, 6.851, 19.53], [-3.291, 10.354, 19.53], [1.045, 8.19, 19.461], [-1.0, 11.746, 19.556], [3.127, 4.626, 19.522]]}, "structure_relaxed_in_r2scan": {"lattice_angstrom": [[4.615, 2.664, 0.0], [-6.153, 10.658, 0.0], [-0.391, 3.79, 36.33]], "species": ["Ir", "Ir", "Ir", "Ir", "Ir", "P", "P", "P", "Ir", "P", "P", "P", "Ir", "Ir", "Ir", "Ir", "Ir", "Ir", "Ir", "Si", "Si", "Si", "Si", "Si", "Si", "Si", "Si", "C", "C", "C", "C", "C", "C", "C", "C", "Si", "Si", "Si", "Si", "Si", "Si", "Si", "Si", "C", "C", "C", "C", "C", "C", "C", "C", "Si", "Si", "Si", "Si", "Si", "Si", "Si", "Si", "C", "C", "C", "C", "C", "C", "C", "C", "Si", "Si", "Si", "Si", "Si", "Si", "Si", "Si", "C", "C", "C", "C", "C", "C", "C", "C", "Si", "Si", "Si", "Si", "Si", "Si", "Si", "Si", "C", "C", "C", "C", "C", "C", "C", "C", "Si", "Si", "Si", "Si", "Si", "Si", "Si", "Si", "C", "C", "C", "C", "C", "C", "C", "C", "Si", "Si", "Si", "Si", "Si", "Si", "Si", "Si", "C", "C", "C", "C", "C", "C", "C", "C", "Si", "Si", "Si", "Si", "Si", "Si", "Si", "Si", "C", "C", "C", "C", "C", "C", "C", "C", "Si", "Si", "Si", "Si", "Si", "Si", "Si", "Si", "Ir", "Ir", "Ir", "Ir", "Ir", "Ir", "Ir", "P", "P", "P", "Ir", "P", "Ir", "P", "P", "Ir", "Ir", "Ir", "Ir", "P", "P", "P", "Ir", "Ir", "Ir", "Ir", "Ir", "Ir", "P", "P", "P", "Ir", "Ir", "Ir", "Ir", "Ir", "Ir", "P", "P", "P", "Ir", "Ir", "Ir", "Ir", "Ir", "Ir"], "cartesian_positions_angstrom": [[-3.927, 8.358, -14.916], [2.43, 2.671, -14.931], [0.457, 6.099, -14.922], [-1.852, 4.851, -14.78], [0.171, 1.322, -14.789], [-1.755, 7.261, -14.791], [-3.833, 10.889, -14.801], [0.253, 3.708, -14.869], [-1.727, 9.788, -14.752], [1.669, 6.646, -13.0], [3.514, 3.442, -13.001], [-0.466, 10.399, -12.923], [-3.042, 6.684, -12.827], [-4.951, 10.024, -12.84], [1.405, 4.36, -12.848], [-0.366, 7.578, -12.778], [-2.831, 11.867, -12.788], [-0.86, 3.052, -12.528], [-2.368, 9.282, -12.214], [-4.668, 9.824, -10.461], [-3.058, 7.026, -10.456], [-0.045, 7.123, -10.444], [-3.083, 12.387, -10.452], [1.489, 4.412, -10.424], [-1.484, 4.316, -10.408], [-0.078, 1.884, -10.409], [-1.494, 9.795, -10.202], [-3.115, 8.857, -9.834], [-1.526, 6.151, -9.81], [1.49, 0.93, -9.813], [1.512, 6.212, -9.802], [3.06, 3.532, -9.802], [0.02, 8.874, -9.701], [-1.533, 11.568, -9.707], [0.021, 3.563, -9.619], [1.53, 6.213, -7.897], [1.519, 0.907, -7.899], [-1.531, 6.189, -7.896], [3.07, 3.548, -7.898], [-3.086, 8.875, -7.89], [-1.536, 11.566, -7.846], [0.018, 8.872, -7.842], [0.009, 3.557, -7.797], [-1.545, 7.982, -7.268], [-3.088, 10.657, -7.271], [3.065, 5.322, -7.243], [-4.614, 7.994, -7.237], [-3.066, 5.317, -7.238], [-0.004, 0.014, -7.24], [1.55, 2.659, -7.221], [0.002, 5.34, -7.22], [-4.613, 7.995, -5.347], [-3.084, 10.656, -5.363], [-3.072, 5.323, -5.35], [-1.544, 7.988, -5.361], [-1.546, 2.66, -5.352], [0.0, 5.336, -5.341], [-0.002, 0.007, -5.351], [1.546, 2.66, -5.342], [-1.542, 11.546, -4.724], [1.539, 0.885, -4.713], [-0.002, 8.878, -4.723], [-3.076, 8.882, -4.72], [1.539, 6.217, -4.708], [-1.541, 6.218, -4.712], [3.078, 3.553, -4.709], [-0.001, 3.551, -4.717], [-1.538, 11.546, -2.831], [1.538, 0.888, -2.831], [0.0, 8.882, -2.831], [-3.077, 8.882, -2.831], [1.538, 6.217, -2.831], [-1.538, 6.217, -2.831], [3.077, 3.553, -2.831], [0.0, 3.553, -2.831], [-3.077, 12.434, -2.204], [0.0, 1.776, -2.204], [-1.538, 9.77, -2.204], [-4.615, 9.77, -2.204], [0.0, 7.105, -2.204], [-3.077, 7.105, -2.204], [1.538, 4.441, -2.204], [-1.538, 4.441, -2.204], [-3.077, 12.434, -0.317], [0.0, 1.776, -0.317], [-1.538, 9.77, -0.317], [-4.615, 9.77, -0.317], [0.0, 7.105, -0.317], [-3.077, 7.105, -0.317], [1.538, 4.441, -0.317], [-1.538, 4.441, -0.317], [-4.615, 7.993, 0.307], [-3.077, 10.658, 0.307], [-3.077, 5.329, 0.307], [-1.538, 7.993, 0.307], [-1.538, 2.664, 0.307], [0.0, 5.329, 0.307], [0.0, 0.0, 0.307], [1.538, 2.664, 0.307], [-4.615, 7.993, 2.2], [-3.077, 10.658, 2.2], [-3.077, 5.329, 2.2], [-1.538, 7.993, 2.2], [-1.538, 2.664, 2.2], [0.0, 5.329, 2.2], [0.0, 0.0, 2.2], [1.538, 2.664, 2.2], [-3.077, 12.434, 2.831], [0.0, 1.776, 2.831], [-1.538, 9.77, 2.831], [-4.615, 9.77, 2.831], [0.0, 7.105, 2.831], [-3.077, 7.105, 2.831], [1.538, 4.441, 2.831], [-1.538, 4.441, 2.831], [-3.07, 12.428, 4.716], [-0.001, 1.783, 4.721], [-1.539, 9.766, 4.722], [-4.619, 9.772, 4.703], [0.003, 7.102, 4.719], [-3.081, 7.104, 4.708], [1.539, 4.441, 4.719], [-1.54, 4.441, 4.716], [-1.521, 11.542, 5.35], [1.537, 0.889, 5.334], [0.006, 8.88, 5.355], [-3.098, 8.879, 5.333], [1.542, 6.212, 5.358], [-1.543, 6.216, 5.332], [3.077, 3.544, 5.343], [-0.001, 3.568, 5.365], [1.542, 0.894, 7.211], [3.088, 3.533, 7.224], [-1.543, 6.227, 7.206], [-3.107, 8.879, 7.213], [1.55, 6.205, 7.254], [-1.505, 11.536, 7.242], [-0.002, 3.58, 7.264], [0.004, 8.87, 7.246], [-3.06, 10.683, 7.787], [-1.569, 7.994, 7.778], [-1.521, 2.635, 7.855], [1.534, 2.663, 7.857], [-3.054, 5.313, 7.863], [-6.137, 10.645, 7.857], [-0.015, 5.394, 7.901], [0.002, 10.616, 7.972], [-1.794, 8.343, 9.578], [-2.753, 10.476, 9.609], [1.254, 2.441, 9.702], [-1.257, 2.4, 9.703], [-2.907, 5.236, 9.734], [0.012, 0.235, 9.731], [-0.136, 5.748, 9.798], [-0.158, 10.279, 9.964], [-0.168, 8.025, 11.139], [1.808, 5.949, 11.123], [-4.225, 11.148, 11.197], [-0.019, 3.848, 11.223], [-1.521, 11.79, 11.249], [2.705, 3.302, 11.326], [-2.747, 7.114, 11.257], [-3.889, 8.966, 12.055], [0.147, 1.678, 12.182], [-1.82, 5.094, 12.229], [-0.145, 10.048, 13.557], [-0.16, 7.53, 13.665], [-2.348, 8.594, 13.712], [1.971, 4.017, 13.781], [-2.227, 11.077, 13.734], [-0.164, 5.014, 13.766], [1.803, 1.604, 13.765], [4.126, 2.818, 13.761], [1.989, 6.488, 13.936], [-1.286, 4.401, 15.727], [-3.478, 7.977, 15.638], [0.704, 0.834, 15.705], [-3.288, 10.407, 15.716], [0.824, 3.297, 15.752], [-1.263, 6.78, 15.638], [3.162, 4.597, 15.703], [0.928, 8.332, 15.654], [-0.977, 11.745, 15.649], [-0.13, 7.525, 17.569], [-2.144, 11.081, 17.645], [1.97, 3.976, 17.645], [4.128, 2.817, 17.622], [2.098, 6.43, 17.556], [-0.043, 10.033, 17.647], [-0.202, 5.12, 17.654], [-2.263, 8.576, 17.57], [1.826, 1.507, 17.668], [-3.422, 7.959, 19.533], [0.655, 0.856, 19.56], [-1.387, 4.426, 19.528], [0.797, 3.354, 19.586], [-1.308, 6.838, 19.565], [-3.262, 10.332, 19.551], [1.021, 8.166, 19.463], [-1.018, 11.799, 19.626], [3.144, 4.638, 19.532]]}}], "notes_on_the_results": {"notes": ["the search could add or remove atoms at the chemical potentials given, as if from a reservoir, and the interface energy includes what that gained; had the two crystals been their only source, with pure elements left over, the same cells would give 1.57 J/m², or less if those elements reacted in turn"]}, "run_times": ["structure search with the learned potential PET-MAD, 3 runs (168 to 228 atoms): 819 to 1,418 s each on 16 vCPUs (AMD EPYC).", "r²SCAN relaxation in our DFT code, 3 runs (168 to 228 atoms): 239 to 579 s each on 16 vCPUs (Intel Xeon).", "r²SCAN single point in our DFT code (168 atoms): 2,276 s on 16 vCPUs (Intel Xeon).", "r²SCAN single point in our DFT code, 2 runs (201 to 228 atoms): 263 to 392 s each on 16 vCPUs (Intel Xeon)."]}